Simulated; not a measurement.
{"formula": "ZrBr2", "space_group": "P-1", "property": "orbital make-up of the electronic states", "method": {"name": "r²SCAN+rVV10, with Löwdin's projections of the states", "program": "our DFT code", "known_error": "In our tests on 61 crystals, our DFT code and VASP agreed within 0.05 eV on a centre and 1 point on a share nine times in ten, but another choice of orbitals often changes a share by 10 to 60% of itself, and typically moves a centre by 0.1 eV, or by 0.3 for an early metal's d and 0.7 for a metal's p."}, "notes": ["Our DFT code projects the states on free atoms' orbitals, made orthogonal by Löwdin's method, and our own script averages over energy, so counts and shares are approximate.", "A shell's centre is the mean energy of the middle 80% of its filled states, over all its element's atoms, and its marks are the means around their 10% and 90% points. Its count includes its share of the bonds, so a formally empty shell has one too.", "Energies are from the valence-band top, and states are counted down to −17 eV. A shell may have gaps between its marks, so its centre is a mean and needn't be a level. Weight in a distant band can pull a mark far out, and the centre too.", "The shares of the highest filled and the lowest empty state are means over any states that are degenerate with them. Those within 0.3 eV can differ, since a flatter band nearby can outweigh that state.", "The rest of the states lies in shells that aren't named, such as most elements' outer s, or in no orbital, as between the atoms. Most metals' empty p shells aren't projected on, so their neighbours' counts and shares take in part of that weight.", "These states are calculated without spin–orbit coupling, which would split Br 4p.", "The remaining notes are on the crystal's structure and ground state.", "r²SCAN+rVV10 can choose the wrong magnetic order, or give one to a crystal that really has none."], "caution": "The crystal's structure or ground state is in some doubt; see the notes after the results.", "structure": {"cell": {"a": 8.362, "b": 8.45, "c": 8.517, "alpha": 107.44, "beta": 107.61, "gamma": 107.09}, "sites": [["Zr", "2i", 0.0339, 0.1042, 0.3046], ["Zr", "2i", 0.1024, 0.3068, 0.0351], ["Zr", "2i", 0.2636, 0.0297, 0.0882], ["Br", "2i", 0.0796, 0.2315, 0.6859], ["Br", "2i", 0.151, 0.4612, 0.3804], ["Br", "2i", 0.2362, 0.6924, 0.0816], ["Br", "2i", 0.3134, 0.9238, 0.7774], ["Br", "2i", 0.379, 0.1473, 0.4501], ["Br", "2i", 0.4558, 0.3762, 0.1496]], "relaxed_in": "r²SCAN+rVV10", "starting_structure": "a calculated one from the Materials Project"}, "values": {"filled_shells": {"Zr 4d": {"electrons_per_atom": 2.9, "centre_eV": -2.09, "lower_mark_eV": null, "upper_mark_eV": -0.1}, "Br 4p": {"electrons_per_atom": 5.3, "centre_eV": -4.05, "lower_mark_eV": -5.5, "upper_mark_eV": -2.7}}, "shares_within_0.3_eV_of_the_valence_band_top_percent": {"Zr 4d": 86, "Br 4p": 8, "the rest": 6}, "shares_within_0.3_eV_of_the_conduction_band_bottom_percent": {"Zr 4d": 80, "Br 4p": 13, "the rest": 7}, "shares_of_the_highest_filled_state_percent": {"Zr 4d": 88, "Br 4p": 9, "the rest": 3}, "shares_of_the_lowest_empty_state_percent": {"Zr 4d": 81, "Br 4p": 12, "the rest": 7}}, "ground_state": {"method": "r²SCAN+rVV10", "program": "our DFT code", "energy_above_hull_meV_per_atom": 60, "magnetic_order": "antiferromagnetic", "kind_of_order_is_decided_in_this_method": false}, "notes_on_the_results": {"notes": ["Part of Zr 4d lies far down, among the s bands, which pull its lower mark down to −7.6 eV, so that isn't given as a value.", "The remaining notes are on the crystal's structure and ground state.", "The crystal's relaxation began in space group R-3 with 18 atoms in the primitive cell, and didn't keep that symmetry.", "The crystal lies 60 meV per atom above another structure of this formula, one from our own calculations in space group R3m.", "Against the structure on which the magnetic orders were first compared, the lowest one's relaxation strains the crystal by up to 1.2% and shifts atoms by up to 0.23 Å.", "Where a spin is spread over several atoms, as here, the gap in r²SCAN+rVV10 was typically about half of HSE06's in our tests."]}, "run_times": {"this_property": ["Our DFT code, r²SCAN+rVV10 single point with density of states (18 atoms, 4×4×4 k-mesh, 8×8×8 k-mesh for the density of states, spin-polarised): 18 min on 16 vCPUs (Intel Xeon)."]}}